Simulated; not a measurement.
{"formula": "K2CuCl2F2", "space_group": "Cmce", "property": "relaxed structure and formation energy", "method": {"name": "r²SCAN+U (U = 3 eV on Cu)", "program": "dft", "known_error": "On oxides, oxysalts and halides of mono- and divalent Cu in our tests, each left out of the fit of its elements' energies, it missed measured formation enthalpies by 0.02 eV per atom on average. Its competing phases and elements may have used any of our builds. Put on one zero, their energies agreed within 0.13 meV per atom in nine of ten, but about one magnetic run in fifty ended in another state."}, "notes": ["A learned potential took the relaxation's first steps, and DFT finished it. No distortion of lower symmetry was looked for, except any that an order of spins or orbitals brings, so the crystal may be unstable against one.", "The hull is built from a list of measured and predicted phases of these elements, in the same method. Most of those were relaxed by a learned potential and then loosely by DFT, which in a few left the potential's cell as it was.", "The energies of the metals with a U, and of O₂, F₂ and Cl₂, each have a shift that is fitted to measured formation enthalpies.", "The formation energy is relative to bcc K, Cu's fitted energy, Cl₂'s fitted energy and F₂'s fitted energy.", "The relaxed crystal is itself among the listed phases, one from the Materials Project.", "In our tests on five chlorides and bromides, the gap in r²SCAN with a U was up to 1.5 eV too narrow. We have tested no fluoride, whose gap may be several eV too narrow.", "r²SCAN+U can choose the wrong magnetic order, or give one to a crystal that really has none."], "caution": "Some of these results are doubtful; see the notes after them.", "structure": {"cell": {"a": 14.712, "b": 6.18, "c": 6.18}, "sites": [["K", "8d", 0.3779, 0, 0], ["Cu", "4a", 0, 0, 0], ["Cl", "8d", 0.1581, 0, 0], ["F", "8f", 0, 0.2174, 0.2174]], "relaxed_in": "r²SCAN+U (U = 3 eV on Cu)", "before_relaxation": {"source": "a calculated one from the Materials Project", "space_group": "Cmce", "cell": {"a": 14.937, "b": 6.338, "c": 6.337}, "sites": [["K", "8d", 0.3766, 0, 0], ["Cu", "4a", 0, 0, 0], ["Cl", "8d", 0.1562, 0, 0], ["F", "8f", 0, 0.2142, 0.2142]]}}, "values": {"formation_energy_eV_per_atom": -2.124, "energy_above_hull_meV_per_atom": 0, "band_gap_eV": 2.39, "gap_is_direct": false, "least_direct_gap_eV": 2.73, "density_g_per_cm3": 2.96, "volume_Å3_per_atom": 20.07, "magnetic_order": "ferromagnetic", "kind_of_order_is_decided_in_this_method": false, "net_moment_μB_per_formula_unit": 1.0, "dimensions_of_bonding": 3, "is_polar": false, "nearest_neighbours_Å": {"Cu–F": 1.9, "Cu–Cl": 2.33, "K–F": 2.84}, "neighbours": {"K": "4 F at 2.84 Å and 5 Cl (4 at 3.13 and 1 at 3.23 Å)", "Cu": "4 F (2 at 1.90 and 2 at 2.47 Å, the nearest two 180° apart) and 2 Cl at 2.33 Å", "Cl": "1 Cu at 2.33 Å and 5 K (4 at 3.13 and 1 at 3.23 Å)", "F": "2 Cu at 1.90 and 2.47 Å (180° apart) and 4 K at 2.84 Å"}, "shortest_distances_of_other_pairs_Å": {"K–Cu": 3.57, "K–K": 3.59}, "lowest_mixture_of_other_formulas": [{"formula": "KCuF3", "space_group": "I4/mcm", "share_of_atoms": 0.476, "formation_energy_eV_per_atom": -2.417, "structure_is_from": "the Materials Project"}, {"formula": "KCl", "space_group": "Fm-3m", "share_of_atoms": 0.286, "formation_energy_eV_per_atom": -2.226, "structure_is_from": "the Materials Project"}, {"formula": "KCuCl3", "space_group": "P2_1/c", "share_of_atoms": 0.238, "formation_energy_eV_per_atom": -1.361, "structure_is_from": "the Materials Project"}], "energy_above_that_mixture_meV_per_atom": -13}, "notes_on_the_results": {"notes": ["Another state ties with parallel spins, which are shown by convention.", "Through its 2 Cl and 4 F, Cu shares corners with 4 Cu (Cu–F–Cu 180°). That count leaves out K.", "Learned potentials relaxed some other structures of this formula and put them higher, and DFT didn't calculate them. The nearest is in space group I4/mmm, and is estimated to lie about 130 meV per atom higher.", "The magnetic order is undecided, since the lowest states are too close to rank with confidence.", "Occupations of the d shells' natural orbitals, out of 1 for each spin, with U = 3 eV on Cu: Cu, majority 1.00 × 3, 0.99 × 2 and minority 1.00 × 3, 0.99, 0.31.", "The electrons with a U may settle in several states, and this is the lowest that a search found in this cell.", "The band gap runs from the top of the valence bands at the zone-boundary point k = (1, 0, 0) in the majority spin to the bottom of the conduction bands at a point near k = (1, 0.33, 0) in the other. The least direct gap within one spin lies at the zone-boundary point k = (1, 0, 0). Here k is in the reciprocal axes of the conventional cell."]}, "run_times": {"relaxation_and_ground_state": ["The learned potential PET-MAD, first guess at the structure, which DFT may not use (14 atoms): 15 s on 4 vCPUs (AMD EPYC).", "r²SCAN+U single point, 14 runs: from 9 s (14 atoms, 24 k-points, light settings) to 30 s (28 atoms, 12 k-points, spin-polarised, light settings) on 4 vCPUs, summing to 3.7 min.", "r²SCAN+U single point, 5 runs (spin-polarised): from 15 s (28 atoms, 18 k-points, light settings) to 47 s (56 atoms, 16 k-points, light settings) on 16 vCPUs, summing to 2.0 min.", "r²SCAN+U search for the lowest filling of the orbitals, 2 runs (14 atoms, 15 k-points, spin-polarised, light settings): 15 to 42 s each on 4 vCPUs.", "r²SCAN+U relaxation (14 atoms, 36 k-points, spin-polarised, 6 steps): 16 s on 16 vCPUs (Intel Xeon).", "r²SCAN+U single point with band energies, 2 runs (14 atoms, 144 k-points, spin-polarised): 22 s (bands at 64 k-points) and 31 s (bands at 22 k-points) on 16 vCPUs (Intel Xeon).", "Together these used 70 vCPU-minutes."]}}